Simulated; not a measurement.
{"formula": "Sr2NH", "space_group": "R-3m", "property": "electronic permittivity and Born charges", "method": {"name": "HSE06 perturbation theory, with the ions held, on the structure from r²SCAN", "program": "dft", "known_error": "In our tests of HSE06 on 19 crystals without moments, the electronic permittivity was typically 2% from the measured one, and at worst 35% too low, but no tested crystal was molecular or hydrogen-bonded."}, "notes": ["The indices and the reflectance, at normal incidence, hold well below the gap and above the vibrations, and the polarisability is by Clausius and Mossotti's relation. A single permittivity is a mean over directions, and the single index and the reflectance follow from the mean electronic permittivity. The principal indices are listed lowest first, and the birefringence is their spread.", "Tensors have x along a and y in the plane of a and b, and a Born tensor is that of the atom at its site's listed position, with a row for each direction of the field.", "The structure's stability wasn't tested in HSE06.", "The remaining notes are on the crystal's structure and ground state.", "The gap in r²SCAN is typically 20 to 30% too narrow, by our tests."], "caution": "Some of these results are doubtful; see the notes after them.", "structure": {"cell": {"a": 3.806, "c": 18.932}, "sites": [["Sr", "6c", 0, 0, 0.2615], ["N", "3a", 0, 0, 0], ["H", "3b", 0, 0, 0.5]], "relaxed_in": "r²SCAN", "starting_structure": "a calculated one from the Materials Project"}, "values": {"electronic_permittivity": 4.71, "refractive_index": 2.17, "principal_refractive_indices": [2.136, 2.188, 2.188], "birefringence": 0.052, "reflectance_below_the_gap": 0.136, "electronic_polarisability_Å3_per_formula_unit": 10.5, "electronic_permittivity_tensor": [[4.79, 0, 0], [0, 4.79, 0], [0, 0, 4.56]], "born_charges_e": [{"site": "Sr", "mean": 2.16, "tensor": [[2.31, 0, 0], [0, 2.31, 0], [0, 0, 1.86]]}, {"site": "N", "mean": -3.12, "tensor": [[-3.5, 0, 0], [0, -3.5, 0], [0, 0, -2.36]]}, {"site": "H", "mean": -1.21, "tensor": [[-1.13, 0, 0], [0, -1.13, 0], [0, 0, -1.36]]}]}, "ground_state": {"method": "r²SCAN", "program": "dft", "energy_above_hull_meV_per_atom": 0, "magnetic_order": "none"}, "notes_on_the_results": {"notes": ["Those differ slightly, which adds to the error of any difference between the runs, and can by itself fail a check.", "The field's first k-mesh was too coarse, so HSE06's response is from a finer one."]}, "run_times": {"this_property": ["HSE06 single point (4 atoms, 64 k-points): 6 s on 16 vCPUs (Intel Xeon).", "HSE06 DFPT permittivity and Born charges with their ground state (4 atoms, 64 k-points): 1.9 min on 16 vCPUs (AMD EPYC).", "HSE06 DFPT permittivity and Born charges with their ground state (4 atoms, 256 k-points, further k-points of its own for the field's response): 24 s on 16 vCPUs (Intel Xeon).", "Together these used 39 vCPU-minutes."]}}